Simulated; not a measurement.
{"formula": "Ru2PdPt3", "space_group": "P4/mmm", "property": "relaxed structure and formation energy", "method": {"name": "r²SCAN", "program": "dft", "known_error": "On alloys and other crystals with few anions or none in our tests, it missed measured formation enthalpies by 0.05 eV per atom and volumes by 1.5% on average. Its competing phases and elements may have used any of our builds. Put on one zero, their energies agreed within 0.13 meV per atom in nine of ten, but about one magnetic run in fifty ended in another state."}, "notes": ["A learned potential took the relaxation's first steps, and DFT finished it. No distortion of lower symmetry was looked for, except any that an order of spins or orbitals brings, so the crystal may be unstable against one.", "The hull is built from a list of measured and predicted phases of these elements, in the same method. Most of those were relaxed by a learned potential and then loosely by DFT, which in a few left the potential's cell as it was.", "In our tests the cohesive energies of 22 transition metals missed by 0.4 eV per atom on average, and a compound carries its elements' errors in proportion.", "The states at the Fermi level are averaged over about 0.1 eV.", "A label such as Pt1 counts that element's sites, in the structure's order.", "The formation energy is relative to hcp Ru, fcc Pd (ferromagnetic in r²SCAN, unlike the real metal; the moments lower that metal by about 10 meV per Pd atom) and fcc Pt.", "Our list of phases has no other structure of this formula, so none was compared.", "The calculation leaves out spin–orbit coupling, which is strong on Ru, and can change or remove the moments, and with them the order and any gap."], "caution": "Some of these results are doubtful; see the notes after them.", "values": {"formation_energy_eV_per_atom": 0.013, "energy_above_hull_meV_per_atom": 51, "cohesive_energy_eV_per_atom": 5.61, "band_gap_eV": 0.0, "states_at_fermi_level_per_eV_per_atom": 1.35, "unenhanced_sommerfeld_coefficient_mJ_per_K2_per_mol_of_atoms": 3.17, "density_g_per_cm3": 16.9, "volume_Å3_per_atom": 14.63, "magnetic_order": "ferromagnetic", "kind_of_order_is_decided_in_this_method": true, "net_moment_μB_per_formula_unit": 1.69, "dimensions_of_bonding": 3, "is_polar": false, "nearest_neighbours_Å": {"Ru–Pt": 2.69, "Pd–Pd": 2.73, "Pt–Pt": 2.73}, "neighbours": {"Ru": "8 Pt (4 at 2.69 and 4 at 2.75 Å) and 4 Ru at 2.73 Å [cuboctahedron]", "Pd": "4 Pd at 2.73 Å and 8 Pt at 2.82 Å [cuboctahedron]", "Pt1": "4 Pt at 2.73 Å and 8 Ru at 2.75 Å [cuboctahedron]", "Pt2": "4 Ru at 2.69 Å, 4 Pt at 2.73 Å and 4 Pd at 2.82 Å [cuboctahedron]"}, "shortest_distances_of_other_pairs_Å": {"Ru–Pd": 3.92}, "lowest_mixture_of_other_formulas": [{"formula": "RuPt", "space_group": "P4/nmm", "share_of_atoms": 0.667, "formation_energy_eV_per_atom": -0.037, "structure_is_from": "Alexandria"}, {"formula": "PdPt", "space_group": "R-3m", "share_of_atoms": 0.333, "formation_energy_eV_per_atom": -0.04, "structure_is_from": "the Materials Project"}], "energy_above_that_mixture_meV_per_atom": 51}, "structure": {"cell": {"a": 2.733, "c": 11.755}, "sites": [["Ru", "2g", 0, 0, 0.3337], ["Pd", "1a", 0, 0, 0], ["Pt", "1d", 0.5, 0.5, 0.5], ["Pt", "2h", 0.5, 0.5, 0.1747]], "relaxed_in": "r²SCAN", "before_relaxation": {"source": "a calculated one from the Alexandria database", "space_group": "P4/mmm", "cell": {"a": 2.762, "c": 11.791}, "sites": [["Ru", "2g", 0, 0, 0.334], ["Pd", "1a", 0, 0, 0], ["Pt", "1d", 0.5, 0.5, 0.5], ["Pt", "2h", 0.5, 0.5, 0.1747]]}}, "notes_on_the_results": {"notes": ["DFT often gives a metal weak moments that the real one lacks, so this one's may not be real.", "Its bands and formation energy have no values with spin–orbit coupling, since the further runs for that didn't find the crystal's magnetic state again. Those runs have no gap, with the coupling or without it."]}, "run_times": {"relaxation_and_ground_state": ["The learned potential PET-MAD, first guess at the structure, which DFT may not use (6 atoms): 16 s on 4 vCPUs (Intel Xeon).", "r²SCAN single point, 30 runs: from 5 s (6 atoms, 484 k-points, light settings) to 38 s (6 atoms, 972 k-points, spin-polarised) on 4 vCPUs, summing to 8.3 min.", "r²SCAN single point, 7 runs (12 atoms, 256 k-points, spin-polarised, light settings): 12 to 42 s each on 16 vCPUs, summing to 2.7 min.", "r²SCAN relaxation (6 atoms, 484 k-points, 5 steps): 10 s on 4 vCPUs (AMD EPYC).", "r²SCAN relaxation, 5 runs (6 atoms, 972 k-points, 4 steps): from 8 s to 31 s (spin-polarised) on 16 vCPUs, summing to 85 s.", "r²SCAN single point with band energies (6 atoms, 972 k-points, bands at 241 k-points, spin-polarised): 24 s on 16 vCPUs (AMD EPYC).", "r²SCAN single point with density of states, 2 runs (6 atoms, 363 k-points, 2,904-point k-mesh for the density of states, spin-polarised): 9 to 17 s each on 16 vCPUs (Intel Xeon).", "r²SCAN+SOC single point with density of states (6 atoms, 363 k-points, 2,904-point k-mesh for the density of states): 36 s on 16 vCPUs (Intel Xeon).", "Together these used 2.1 vCPU-hours."]}}